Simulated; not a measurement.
{"formula": "NaZnAsO4·2H2O", "space_group": "P-1", "property": "effective masses", "method": {"name": "r²SCAN without spin–orbit coupling or phonons, as the bare bands' conductivity masses, averaged over each edge's carriers at 300 K", "program": "The DFT code and BoltzTraP2 26.3.1", "known_error": "We have no test on bands as narrow as its holes', whose masses depend strongly on the functional, and whose real carriers often hop as small polarons, while in our tests the electrons' masses of 12 semiconductors were 8% off HSE06's."}, "notes": ["A carrier's mass is the harmonic mean over directions.", "The distance to the next band is the least at one k-point, among the states within 0.1 eV of the edge.", "Coordinates of k are in the reciprocal axes of the conventional cell.", "The remaining notes are on the crystal's structure and ground state.", "The gap in r²SCAN is typically 20 to 30% too narrow, by our tests."], "values": {"electron_mass_mₑ": 0.48, "electron_masses_by_direction_mₑ": {"at 2° from b": 0.41, "at 4° from the normal to the bc plane": 0.46, "at 6° from c": 0.6}, "electron_density_of_states_mass_mₑ": 0.47, "effective_density_of_conduction_states_at_300_K_per_cm3": 8.2e+18, "conduction_bottom_at": "Γ", "distance_to_the_next_conduction_band_eV": 2.27, "hole_mass_mₑ": 17, "hole_masses_by_direction_mₑ": {"at 17° from [110]": 10, "at 20° from [1−10]": 17, "at 6° from the normal to the ab plane": 39}, "hole_density_of_states_mass_mₑ": 15, "effective_density_of_valence_states_at_300_K_per_cm3": 1.5e+21, "valence_top_at": "near k = (0.49, −0.25, 0.11)", "distance_to_the_next_valence_band_eV": 0.0}, "structure": {"cell": {"a": 5.693, "b": 6.104, "c": 7.833, "alpha": 92.07, "beta": 92.41, "gamma": 91.27}, "sites": [["Na", "1a", 0, 0, 0], ["Na", "1e", 0.5, 0.5, 0], ["Zn", "2i", 0.1941, 0.2511, 0.6125], ["H", "2i", 0.0358, 0.4075, 0.1497], ["H", "2i", 0.2475, 0.2953, 0.2332], ["H", "2i", 0.3699, 0.89, 0.9696], ["H", "2i", 0.441, 0.8977, 0.1648], ["As", "2i", 0.3113, 0.7543, 0.6173], ["O", "2i", 0.1411, 0.7559, 0.4388], ["O", "2i", 0.1719, 0.322, 0.1203], ["O", "2i", 0.2541, 0.5347, 0.7393], ["O", "2i", 0.2706, 0.9855, 0.7445], ["O", "2i", 0.3357, 0.8252, 0.0777], ["O", "2i", 0.3992, 0.246, 0.4203]], "relaxed_in": "r²SCAN", "starting_structure": "a calculated one from the Materials Project"}, "ground_state": {"method": "r²SCAN", "program": "dft", "energy_above_hull_meV_per_atom": 28, "magnetic_order": "none"}, "run_times": {"this_property": ["r²SCAN single point with band energies, 5 runs (26 atoms, 36 k-points): from 11 s (bands at 101 k-points) to 32 s (bands at 320 k-points) on 16 vCPUs (Intel Xeon), summing to 92 s.", "r²SCAN single point with band energies (26 atoms, 36 k-points, bands at 1 k-point): 34 s on 4 vCPUs (Intel Xeon).", "BoltzTraP2, band interpolation and Boltzmann transport (26 atoms, 8 bands, 628 irreducible k-points): 7 s on 4 vCPUs (AMD EPYC).", "Together these used 27 vCPU-minutes."]}}